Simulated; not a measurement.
{"property": "XPS core-level shifts at a defect", "host": "zinc-blende BAs", "formula": "BAs", "space_group": "F-43m", "defect": "Si on a site of B", "symbol": "Si_B(+1)", "charge": 1, "series": ["Core-level shifts of the host's atoms around a guest on a site of B in zinc-blende BAs"], "method": "Every value is calculated by DFT, and not measured, in the plane-wave PAW program VASP 6.6.1. The cell has 216 sites, on a lattice from r²SCAN in our DFT code, with one mean-value k-point, a cutoff of 320 eV and the PAW files As_GW, B_GW and Si_GW. The start is the lowest state of this charge in an earlier search of many sites, shapes and spins, in r²SCAN and HSE06. Its relaxation is in the meta-GGA r²SCAN, as a closed shell. That state's bonds, charges and core levels are used to choose at most three atoms, within 5.5 Å of the defect. On that structure, r²SCAN, the screened hybrid HSE06 and the GGA PBEsol give each one's binding energy as the difference of two total energies (ΔSCF), without and with a whole core hole. Its electron leaves the cell, the valence electrons relax, and the atoms and the other core electrons are held. The hole has no spin, and there is no spin–orbit coupling. Such an energy holds a constant of the PAW file, so only its shift is given, from a reference in the same supercell. Our own code aligns each cell with the perfect one by its far atoms' core levels, and takes out the potential of a charged defect's images, as Kumagai and Oba's point charges (Phys. Rev. B 89, 195205) in the crystal's calculated static permittivity. The warm-ups start from neutral atoms' density, which in a charged cell draws a harmless warning from VASP's mixer (BRMIX).", "definitions": "A positive shift is to a higher binding energy. It's that between two peaks of one sample, with one Fermi level, in the limit of few defects. A defect that moves the Fermi level also moves all the peaks together, which isn't counted. A charged defect's own potential is counted, with no screening by free carriers or by a nearby defect of the other sign. The initial-state part is from the Kohn–Sham core level in the ground state, and the screening part is the rest, which is negative where the electrons screen the hole better than at the reference. The final state is the one that an SCF with a closed shell reached, and there are no satellites, widths or intensities. Few atoms lie beside a dilute defect, so a shift doesn't show that its peak could be seen. A small v is a vacancy.", "lab_check": "This method missed its lab check, whose mark was a mean miss of 25%. On 36 shifts of a host's atom with one or two known bonds changed, r²SCAN's mean miss was 0.63 eV, or 56% of the measured shifts' mean size (59% in HSE06 and 52% in PBEsol). Of the 34 that were measured at 0.3 eV or more, it gave 33 the right sign and 1 almost no shift, but it gave the smaller shift of Si–H in silicon the wrong sign. All are lines of O, C, Si, Ge or As, so no metal's line was checked, and none was measured at a lone defect in a bulk crystal. They are of the same bond at a surface, at an interface or in a film, where its strain, screening and charge differ. Our shift was too large in 13 of the 14 where our defect was charged (mostly O–H), and too small in 15 of the 22 where it was neutral. On 6 shifts between two forms of a guest, mostly in heavily doped or implanted samples, r²SCAN's mean miss was 2.55 eV (89%), with every sign right. Most of that miss is from two shifts in SiO₂ between forms of opposite charge, which it made about 2.5 times too large.", "known_error": "In our tests in r²SCAN, a cell about twice as large moved 35 shifts at 16 charged defects by a mean 0.02 eV (1.5% of their mean size) and at most 0.08, and 12 shifts at 6 neutral ones by a mean 0.04 eV (6%) and at most 0.15, at a deep defect in silicon. A cutoff of 600 eV with harder PAW files for the light elements moved 20 shifts by a mean 0.01 eV (0.7%). Like atoms' core levels in the perfect cells differ by up to 0.04 eV, and mostly by under 0.01, so a shift of under 0.1 eV means little. Searching 61 defects again, with three times the random moves, found a lower state at 7 of their 183 stable charges (4%).", "notes": ["Si's own line isn't given, as this defect is the reference for Si's other forms in this crystal.", "With one k-point, atoms that should be alike beside a deep defect in silicon can differ in their places and shifts, and the most shifted of them is the one given. This host has shown the same error.", "This PAW file for As freezes the shallow 3d shell that holds the hole, which can put its shifts off, above all beside O or F. ", "In our test on one pair of gas molecules, the frozen core of this PAW file for B made the B 1s shift 7% larger than all-electron ΔSCF's in PySCF."], "lines": [{"line": "As 3d", "atom": "As4", "which": "the As whose bonds the defect changes most, or one of several such, which is on or near a site of its own, 2.3 Å from the nearest part of the defect", "neighbours_in_r²SCAN": "3 B at 2.06 Å and 1 Si at 2.28 Å", "against": "the line of As in the perfect crystal", "shift_eV": {"r²SCAN": 0.6, "HSE06": 0.62, "PBEsol": 0.58}, "agreement_between_methods": "The three methods agree on the sign. They span 0.04 eV, or 7% of their mean size.", "parts_in_r²SCAN_eV": {"initial_state": 0.63, "screening": -0.03}, "alignment_and_images_included_in_r²SCAN_eV": 0.33, "reference_sites_in_r²SCAN": [{"neighbours": "4 B at 2.07 Å"}]}, {"line": "B 1s", "atom": "B10", "which": "of the B at and around the defect, the one with the largest initial-state shift, which is on or near a site of its own, 3.4 Å from the nearest part of the defect", "neighbours_in_r²SCAN": "4 As at 2.06 to 2.07 Å", "against": "the line of B in the perfect crystal", "shift_eV": {"r²SCAN": 0.46, "HSE06": 0.47, "PBEsol": 0.44}, "agreement_between_methods": "The three methods agree on the sign. They span 0.03 eV, or 7% of their mean size.", "parts_in_r²SCAN_eV": {"initial_state": 0.47, "screening": -0.01}, "alignment_and_images_included_in_r²SCAN_eV": 0.32, "reference_sites_in_r²SCAN": [{"neighbours": "4 As at 2.07 Å"}]}], "structure_in_r²SCAN": {"shape": "One Si lies on a 4-fold site of B, with 4 As at 2.28 Å.", "largest_force_eV_per_Å": 0.02, "triplet_above_the_closed_shell_at_this_structure_and_k_point_eV": 1.78, "nearest_and_most_shifted_atoms": {"columns": "atom, x, y and z (Å from the defect's middle), and initial-state shift (eV; As 3d and B 1s) from its own site in the perfect crystal, or for one of the defect's own atoms from its reference", "rows": ["Si1 0.000 0.000 0.000 –", "As2 1.316 -1.312 -1.313 +0.63", "As3 -1.312 1.314 -1.316 +0.63", "As4 -1.313 -1.315 1.315 +0.63", "As5 1.316 1.314 1.313 +0.63", "B6 -2.428 0.009 2.431 +0.47", "B7 -2.429 -2.430 -0.009 +0.47", "B8 -0.006 -2.429 -2.431 +0.46", "B9 -2.429 2.432 0.007 +0.46", "B10 0.011 -2.430 2.432 +0.47", "B11 -0.005 2.432 2.430 +0.46", "B12 -2.430 -0.007 -2.432 +0.46", "B13 2.434 -2.430 0.009 +0.47", "B14 2.433 0.011 -2.431 +0.47", "B15 0.012 2.432 -2.432 +0.47", "B16 2.433 2.432 -0.010 +0.47"]}, "primitive_cell_Å": ["2.3922 -2.3922 0.0000", "-2.3922 0.0000 -2.3922", "2.3922 2.3922 0.0000"], "supercell_matrix": [[-3, 0, 3], [-3, 0, -3], [-3, -6, -3]], "nearest_image_Å": 14.4}, "run_times": ["r²SCAN relaxation in VASP, with core levels and a triplet's single point (216 atoms): 427 s on 16 vCPUs (AMD EPYC).", "r²SCAN relaxation of the perfect cell in VASP, with core levels (216 atoms): 388 s on 16 vCPUs (AMD EPYC).", "r²SCAN single point in VASP, and its Bader charges in critic2 (216 atoms): 219 s on 16 vCPUs (Intel Xeon).", "r²SCAN single points without a core hole and with each, in VASP, from a semilocal warm-up, 3 runs (216 atoms): 342 to 369 s each on 16 vCPUs (AMD EPYC, Intel Xeon).", "HSE06 single point without a core hole, in VASP, from a semilocal warm-up, 2 runs (216 atoms): 762 to 763 s each on 16 vCPUs (AMD EPYC, Intel Xeon).", "HSE06 single point with a core hole, in VASP, from a semilocal warm-up, 4 runs (216 atoms): 546 to 1,147 s each on 16 vCPUs (AMD EPYC, Intel Xeon).", "PBEsol single points without a core hole and with each, in VASP, from a semilocal warm-up, 3 runs (216 atoms): 157 to 235 s each on 16 vCPUs (AMD EPYC, Intel Xeon).", "PBEsol single point without a core hole, in VASP, from a semilocal warm-up (216 atoms): 89 s on 16 vCPUs (AMD EPYC)."]}